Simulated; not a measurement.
{"property": "how strain changes a hop's barrier", "host": "germanium", "formula": "Ge", "defect": "an interstitial vanadium", "symbol": "V_i", "method": "Plane-wave PAW DFT, in a supercell of 256 sites with one k-point away from Γ, Gaussian smearing of 0.01 eV and no symmetry, at 0 K and without vibrations, dispersion or spin–orbit coupling. The starts are the lowest form and the highest saddle of the lowest path for long-range travel that a search with elastic bands had found in r²SCAN, without strain and with an older build. r²SCAN relaxed the atoms to 0.005 eV/Å without strain, and to 0.01 at each strain of the series. The saddle, to twice those forces, came from a minimum-mode search that tested its curvature and order once but not its ends, and was mostly followed by relaxations across that mode and our own Newton steps along it. HSE06, PBEsol and DD-r²SCAN each moved the atoms again, without strain. Each method has its own lattice and elastic constants, and its cutoff's middle is 450 eV in r²SCAN, 390 eV in HSE06, 390 eV in PBEsol and 450 eV in DD-r²SCAN. DD-r²SCAN is a dielectric-dependent global hybrid on r²SCAN, whose 5.8% of exact exchange is the inverse of r²SCAN's optical permittivity. Each relaxed cell was searched for lower electronic states, with an open shell's net spin held. A strained one starts from the unstrained structure and magnetic order, so another form may come lower under strain. Dipoles come from the stress less the perfect supercell's, averaged over the defect's own symmetry. Charged formation energies have Kumagai and Oba's correction, with r²SCAN's static permittivity and its slope in the strain. Their dipoles take the band edge's own slope, in place of the program's estimated offset. A barrier is a plain difference of energies.", "known_error": "This kind missed its check against measurements. The main methods missed five measured migration volumes, all small, by 93% of their mean size on average. Only one was in a host with a gap, germanium, where r²SCAN has the right sign but over twice the size. No saddle's anisotropy was checked. A migration volume can depend on the supercell's size, mostly in oxides and Ge. In r²SCAN a larger supercell changed 13 of 77 migration volumes by over 10% and 0.5 Å³, with a median of 19% among those. Ten of them were among the 32 in oxides, and two among the five in Ge.", "definitions": "Strain and stress are positive in tension. The conventional cell's a lies along x and its b in the plane of x and y, and tensors are listed as xx, yy, zz, yz, xz and xy. The elastic dipole is minus the formation energy's slope in the strain, with the atoms' chemical potentials fixed. The relaxation volume is that energy's slope in the pressure, where 1 Å³ is 6.24 meV/GPa. It's the crystal's change of volume at a fixed number of sites. An atom's listed neighbours are only its nearest, and may leave out bonds that are over about a tenth longer. A charged defect's values depend on where its electrons go, and have the Fermi level tied to the valence band's top unless they name the conduction band. Where a strain splits either edge, dipoles and slopes take its mean. Germanium's gap and conduction edge are taken at L, as in the real crystal, though a method can put Γ lower. The barrier is the saddle's energy over the lowest form's, which needn't lie beside it, and leaves out the defect's formation. The migration dipole is the saddle's less the mean over the lowest form's orientations, and a positive migration volume means that pressure raises the barrier. Under biaxial strain the crystal is a film on the named plane with a free face, and under uniaxial stress a bar along the named direction with free sides, both by linear elasticity. Slopes are for the printed orientation under each equivalent plane or direction. The series takes at each sign the one that lowers the energy most, as if the defect could turn, and does so for the form and the saddle separately, so it gives the easiest copy of this hop, which needn't be enough for long-range travel. The barrier's slopes hold only while a strain splits the lowest form's orientations by less than kT.", "notes": ["In this host relaxation volumes, and the slopes that follow from them, depend on the supercell's size. In r²SCAN a larger supercell changed 9 of 13 tested states' relaxation volumes in this host by 12 to 36%.", "This charge needn't be the stable one at a given Fermi level.", "In HSE06 the program doubted the state or energy of the lowest form (changed_orbitals).", "PBEsol has no value for the lowest form, since a carrier spread over the supercell.", "In HSE06 the dipole of the lowest form has other axes than in r²SCAN, so that state has turned or taken another distortion.", "In PBEsol the dipole of the saddle has other axes than in r²SCAN, so that state has turned or taken another distortion."], "host_crystal": {"space_group": "Fd-3m", "a_b_c_Å": {"r²SCAN": [5.676, 5.676, 5.676], "HSE06": [5.686, 5.686, 5.686], "PBEsol": [5.676, 5.676, 5.676], "DD-r²SCAN": [5.667, 5.667, 5.667]}, "volume_per_atom_Å3": {"r²SCAN": 22.86, "HSE06": 22.98, "PBEsol": 22.85, "DD-r²SCAN": 22.75}, "bulk_modulus_GPa": {"r²SCAN": 72, "HSE06": 72, "PBEsol": 68, "DD-r²SCAN": 74}, "elastic_constants_in_r²SCAN_GPa": {"C11": 127, "C12": 44, "C44": 67}, "band_gap_eV": {"r²SCAN": 0.43, "HSE06": 0.74, "PBEsol": 0.09, "DD-r²SCAN": 0.67}, "gap_under_pressure_meV_per_GPa": {"r²SCAN": 46.5, "HSE06": 50.6, "PBEsol": 44.1, "DD-r²SCAN": 48.3}}, "lowest_form": {"charge": 1, "net_spin_μB": 4, "structure_in_r²SCAN": {"point_group_within_0.04_Å": "-42m", "in_words": "One V lies between the sites, with 4 Ge at 2.58 Å and 6 Ge at 2.86 to 2.88 Å. The largest moments, in μB, are 2.74 on V.", "nearest_atoms_Å": ["V 0.00 0.00 0.00", "Ge -1.50 -1.49 1.48", "Ge 1.49 1.50 1.48", "Ge 1.49 -1.49 -1.48", "Ge -1.50 1.49 -1.48", "Ge -0.01 0.00 -2.86", "Ge -0.01 0.00 2.86", "Ge -0.01 -2.87 0.00", "Ge 2.87 0.00 0.00", "Ge -2.88 0.00 0.00", "Ge -0.01 2.88 0.00"]}, "Bader_charges_and_volumes_in_r²SCAN": "V +0.90 e and 12.9 Å³", "elastic_dipole_eV": {"r²SCAN": [6.0, 6.0, 4.7, 0.0, 0.0, 0.0], "HSE06": [6.0, 4.6, 6.0, 0.0, 0.0, 0.0], "DD-r²SCAN": [6.1, 6.1, 4.8, 0.0, 0.0, 0.0]}, "relaxation_volume_Å3": {"r²SCAN": 12.4, "HSE06": 12.3, "DD-r²SCAN": 12.4}, "relaxation_volume_with_the_Fermi_level_at_the_conduction_band_Å3": {"r²SCAN": 19.9, "HSE06": 20.4, "DD-r²SCAN": 20.2}}, "saddle": {"charge": 1, "net_spin_μB": 4, "structure_in_r²SCAN": {"point_group_within_0.04_Å": "2/m", "in_words": "One V lies between the sites, with 6 Ge at 2.47 to 2.54 Å. The largest moments, in μB, are 2.79 on V, 0.12 on Ge, 0.12 on Ge and 0.12 on Ge.", "nearest_atoms_Å": ["V 0.00 0.00 0.00", "Ge -2.25 0.73 -0.73", "Ge 2.25 -0.73 0.73", "Ge 0.71 -2.30 -0.81", "Ge -0.71 2.30 0.81", "Ge -0.71 -0.81 -2.30", "Ge 0.71 0.81 2.31"]}, "Bader_charges_and_volumes_in_r²SCAN": "V +0.81 e and 14.1 Å³", "elastic_dipole_eV": {"r²SCAN": [9.5, 9.6, 9.6, 1.0, -0.3, 0.3], "HSE06": [9.1, 9.2, 9.2, 1.6, -0.1, 0.1], "PBEsol": [8.8, 8.9, 8.9, 0.1, -0.7, 0.7], "DD-r²SCAN": [9.5, 9.7, 9.7, 1.3, -0.2, 0.2]}, "relaxation_volume_Å3": {"r²SCAN": 21.3, "HSE06": 20.3, "PBEsol": 20.9, "DD-r²SCAN": 20.9}, "relaxation_volume_with_the_Fermi_level_at_the_conduction_band_Å3": {"r²SCAN": 28.8, "HSE06": 28.4, "PBEsol": 28.0, "DD-r²SCAN": 28.6}}, "hop": {"largest_moves_between_its_ends": "V by (1.4, 1.4, -1.5) Å", "barrier_eV": {"r²SCAN": 0.63, "HSE06": 0.65, "DD-r²SCAN": 0.67}, "migration_dipole_eV": {"r²SCAN": [3.9, 4.0, 4.0, 1.0, -0.3, 0.3], "HSE06": [3.6, 3.7, 3.7, 1.6, -0.1, 0.1], "DD-r²SCAN": [3.8, 3.9, 3.9, 1.3, -0.2, 0.2]}, "migration_volume_Å3": {"r²SCAN": 8.9, "HSE06": 8.1, "DD-r²SCAN": 8.5}, "slopes_of_the_barrier": {"meV_per_%_of_biaxial_strain": {"(0 0 1), (0 1 0)": {"r²SCAN": -51, "HSE06": -47, "DD-r²SCAN": -50}, "(1 0 0)": {"r²SCAN": -53, "HSE06": -49, "DD-r²SCAN": -52}}, "meV_per_%_of_strain_under_uniaxial_stress": {"[1 1 0], [1 0 -1]": {"r²SCAN": -28, "HSE06": -24, "DD-r²SCAN": -26}, "[1 -1 0], [1 0 1]": {"r²SCAN": -22, "HSE06": -22, "DD-r²SCAN": -23}, "[0 1 1]": {"r²SCAN": -36, "HSE06": -40, "DD-r²SCAN": -39}, "[0 1 -1]": {"r²SCAN": -16, "HSE06": -8, "DD-r²SCAN": -13}}}, "classical_rates_with_an_assumed_prefactor_of_1e13_per_s": {"at_400_°C": {"log10_of_hops_per_s": {"r²SCAN": 8.3, "HSE06": 8.2, "DD-r²SCAN": 8.0}, "factor_at_1_GPa_of_pressure": {"r²SCAN": 0.38, "HSE06": 0.42, "DD-r²SCAN": 0.4}, "range_of_the_methods_in_decades": 0.3}}}, "agreement_of_the_methods": "Each of the defect's volumes and slopes has 3 to 4 methods. Of the 11 that aren't close to zero, they agree on every sign, and their range is a median 8% of the largest size.", "series_in_r²SCAN": {"hydrostatic_pressure": {"volume_change_%": [-1.5, 0.0, 1.5], "pressure_GPa": [1.12, 0.0, -1.04], "lowest_form": {"mean_distance_from_V_to_its_10_nearest_Ge_Å": [2.741, 2.754, 2.771]}, "saddle": {"mean_distance_from_V_to_its_6_nearest_Ge_Å": [2.51, 2.52, 2.53]}, "barrier_eV": [0.693, 0.632, 0.579]}, "biaxial_strain_on_(0 0 1)_unless_another_is_named": {"strain_%": [-2.0, -1.0, 0.0, 1.0, 2.0], "stress_GPa": [-3.03, -1.46, 0.0, 1.35, 2.52], "volume_change_per_unit_strain": 1.3, "lowest_form": {"plane": ["(0 1 0)", "(0 1 0)", null, "(0 0 1)", "(0 0 1)"], "mean_distance_from_V_to_its_10_nearest_Ge_Å": [2.732, 2.743, 2.754, 2.765, 2.781]}, "saddle": {"plane": ["(0 0 1)", "(0 0 1)", null, "(1 0 0)", "(1 0 0)"], "mean_distance_from_V_to_its_6_nearest_Ge_Å": [2.504, 2.512, 2.52, 2.529, 2.537]}, "barrier_eV": [0.753, 0.691, 0.632, 0.592, 0.558]}, "uniaxial_stress_along_[1 1 0]_unless_another_is_named": {"strain_%": [-1.0, 0.0, 1.0], "stress_GPa": [-1.42, 0.0, 1.34], "volume_change_per_unit_strain": 0.64, "lowest_form": {"direction": ["[1 0 -1]", null, "[1 1 0]"], "mean_distance_from_V_to_its_10_nearest_Ge_Å": [2.753, 2.754, 2.759]}, "saddle": {"direction": ["[0 1 -1]", null, "[0 1 1]"], "mean_distance_from_V_to_its_6_nearest_Ge_Å": [2.519, 2.52, 2.528]}, "barrier_eV": [0.663, 0.632, 0.603]}}, "run_times": ["r²SCAN relaxation and search for lower states of the perfect supercell, in the DFT code (256 atoms): 252 s on 32 vCPUs (AMD EPYC).", "r²SCAN relaxation and search for lower states, in the DFT code (257 atoms): 1,997 s on 32 vCPUs (AMD EPYC).", "r²SCAN relaxations and searches for lower states under strain of the perfect supercell, in the DFT code, 8 runs (256 atoms): 372 to 763 s each on 32 vCPUs (AMD EPYC).", "r²SCAN relaxations and searches for lower states under strain, in the DFT code (257 atoms): 10,819 s on 32 vCPUs (Intel Xeon).", "r²SCAN saddle search and search for lower states, in the DFT code (257 atoms): 3,179 s on 32 vCPUs (AMD EPYC).", "r²SCAN saddle searches and searches for lower states under strain, in the DFT code (257 atoms): 10,129 s on 32 vCPUs (Intel Xeon).", "HSE06 relaxation and search for lower states of the perfect supercell, in the DFT code (256 atoms): 84 s on one H200.", "HSE06 relaxation and search for lower states, in the DFT code (257 atoms): 319 s on one H100.", "HSE06 saddle search and search for lower states, in the DFT code (257 atoms): 123 s on one H100.", "PBEsol relaxation and search for lower states of the perfect supercell, in the DFT code (256 atoms): 150 s on 32 vCPUs (AMD EPYC).", "PBEsol relaxation and search for lower states, in the DFT code (257 atoms): 517 s on 32 vCPUs (AMD EPYC).", "PBEsol saddle search and search for lower states, in the DFT code (257 atoms): 823 s on 32 vCPUs (AMD EPYC 9755).", "DD-r²SCAN relaxation and search for lower states of the perfect supercell, in the DFT code (256 atoms): 108 s on one H200.", "DD-r²SCAN relaxation and search for lower states, in the DFT code (257 atoms): 241 s on one H100.", "DD-r²SCAN saddle search and search for lower states, in the DFT code (257 atoms): 133 s on one H100."]}